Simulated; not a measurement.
{"formula": "Ce2O3", "space_group": "P-3m1", "property": "relaxed structure and ground state", "method": {"name": "MS2", "program": "VASP 6.6.1", "in_general": "The crystal is relaxed with density functional theory in VASP, a plane-wave PAW code, using MS2, a meta-GGA functional, with spin. DFT starts from a learned potential's guess (PET-MAD or PET-OMat) where that lies near the starting structure, and from the starting structure too where the guess goes far. A few collinear magnetic orders are tried wherever a moment survives, and the relaxation keeps the starting symmetry unless such an order lowers it. All this is at 0 K, for perfectly ordered crystals, without zero-point energy, spin–orbit coupling, a Hubbard U or long-range dispersion forces. VASP gives the energies, forces and stresses, and our own optimiser moves the atoms and the cell, with the stress corrected for the finite cutoff. In our tests, runs on one structure settled in states up to 0.17 eV per atom apart, and volumes were up to 8% too small.", "caveats": ["A structure of 1926 has it in P321. This is the accepted one, in P-3m1."]}, "notes": ["Ce's 4f electrons are in the valence. Functionals often place such levels poorly, and we haven't tested MS2 on them."], "caution": "Some of these results are doubtful; see the notes after them.", "structure": {"cell": {"a": 3.854, "c": 6.023}, "sites": [["Ce", "2d", "1/3", "2/3", 0.2455], ["O", "1a", 0, 0, 0], ["O", "2d", "1/3", "2/3", 0.6453]], "relaxed_in": "MS2", "starting_structure": "a calculated one from the Materials Project", "before_relaxation": {"space_group": "P-3m1", "cell": {"a": 3.871, "c": 5.896}, "sites": [["Ce", "2d", "1/3", "2/3", 0.2387], ["O", "1a", 0, 0, 0], ["O", "2d", "1/3", "2/3", 0.6489]]}}, "values": {"volume_Å3_per_atom": 15.5, "density_g_per_cm3": 7.03, "formation_energy_eV_per_atom": -3.432, "band_gap_eV": 0.55, "least_direct_gap_eV": 0.55, "magnetic_order": "antiferromagnetic", "net_spin_moment_μB_per_formula_unit": 0.0, "largest_atomic_spin_moment_μB": 0.89}, "notes_on_the_results": {"notes": ["Relaxed Ce₂O₃: space group P-3m1, 5 atoms in the primitive cell, 15.50 Å³ per atom, 7.03 g/cm³", "Neighbours: Ce has 7 O (3 at 2.32, 1 at 2.41 and 3 at 2.67 Å). O1 has 6 Ce at 2.67 Å. O2 has 4 Ce (3 at 2.32 and 1 at 2.41 Å). The shortest Ce–Ce distance is 3.70 Å.", "Formation energy: −3.432 eV per atom, from fcc Ce (space group Fm-3m) and O₂ molecules.", "Magnetism: undecided, since the states that were compared may fill their orbitals differently. The results here are for the one that ends lowest, which is antiferromagnetic, with no net moment. Spins are opposed in all of the Ce–Ce pairs at 3.70 Å and in all at 3.79 Å. The spins form alternating (001) layers, 3.1 Å apart. The pairs that O bridges at over 140° are Ce–O–Ce at 5.34 Å (180°), all opposed. The moments within atomic spheres, whose radii are about 0.4 of each atom's shortest bond and so grow with it, are Ce ±0.89 μB.", "This is the lowest state found from 14 collinear starts. On the structure relaxed from parallel spins, rougher runs with fewer k-points give the states these energies in meV per Ce, by the share of Ce–Ce pairs that are opposed: this order (all at 3.56 Å, all at 3.79 Å and all at 5.25 Å), −78; all at 3.56 Å, none at 3.79 Å and all at 5.25 Å, −72; 2/3 at 3.56 Å, 2/3 at 3.79 Å and none at 5.25 Å, −65; 1/3 at 3.56 Å, 1/3 at 3.79 Å and all at 5.25 Å, −48; parallel, 0. With each relaxed and with the full k-points, this state lies 107 meV per Ce below parallel spins. The list leaves out further states, from −45 up. In the list, the state at 0 is a metal.", "In our runs on such 4f spins, the parallel order and the best opposed one mostly lie within a few meV, so a difference this large probably comes from another filling of the 4f orbitals. It isn't counted as a coupling of the spins, and the order is in doubt.", "The starting symmetry leaves electrons in a partly filled degenerate level, which this order's lower symmetry splits. Parallel spins weren't found with it split alike, so the difference between the two isn't a coupling of spins alone, and isn't counted as one.", "Spin–orbit coupling, which is left out here, splits an f shell's levels by itself, so the real crystal may have no such gain and no such distortion.", "Band gap (MS2): 0.55 eV, direct, at K."], "on_the_method": {"caveats": ["In our runs on such 4f spins, the parallel order and the best opposed one mostly lie within a few meV, so a difference this large probably comes from another filling of the 4f orbitals. It isn't counted as a coupling of the spins, and the order is in doubt."]}}, "run_times": {"this_calculation": ["VASP, MS2 single point, 18 runs: from 65 s (5 atoms, 75 k-points, spin-polarised, light settings) to 61 min (10 atoms, 120 k-points, spin-polarised, light settings) on 4 vCPUs, summing to 2.6 h.", "VASP, MS2 single point (20 atoms, 60 k-points, spin-polarised, light settings): 69 min on 16 vCPUs (AMD EPYC).", "The learned potential PET-OMat, finite-difference Hessian to precondition DFT's relaxation, 4 runs (5 atoms): 9 to 12 s each on 4 vCPUs (AMD EPYC), summing to 44 s.", "VASP, MS2 relaxation, 3 runs (5 atoms, spin-polarised): from 4.7 min (288 k-points, 5 steps) to 31 min (576 k-points, 4 steps) on 16 vCPUs (AMD EPYC), summing to 57 min.", "VASP, MS2 relaxation (5 atoms, 144 k-points, spin-polarised, 5 steps): 9.3 min on 4 vCPUs (AMD EPYC).", "VASP, MS2 single point with band energies (5 atoms, 288 k-points, bands at 196 k-points, spin-polarised): 9.9 min on 4 vCPUs (Intel Xeon).", "Together these used 45 vCPU-hours."]}}